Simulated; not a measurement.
{"defect": "a vacancy of O", "place": "4.2 Å from the electrode's outer plane at interface 1, in the monoclinic HfO₂", "stack": "monoclinic HfO₂(010) between W(110) electrodes", "series": ["A vacancy of O (3-fold in the interior), in a stack of monoclinic HfO₂(010) between W(110) electrodes, by its depth"], "model": "The clean cell has 243 atoms and an area of 107 Å², with sides of 10.6 and 10.2 Å. It repeats the electrode and the oxide with no vacuum, so it's a shorted capacitor with two interfaces, whose outer planes of metal are 21.1 Å apart. The electrode is 5 atomic planes of bcc W(110). It's strained by +1.9% and −1.6% in the plane, to fit the oxide, which has r²SCAN's lattice. The oxide has its exact formula, with no further oxygen for the electrode. From interface 1 to 2, its planes of 8 cations have 8, 16, 16, 16, 16, 16, 16 and 8 O atoms before, between and after them. The learned potential PET-MAD annealed its faces from 2200 K, with springs that kept the electrode whole and the layers from mixing. r²SCAN took the lowest of 3 such stacks, tried 14 local disturbances on it (none of the last round lowered it by over 0.06 eV), and relaxed its atoms and period. It is one model, and a real interface has many structures.", "method": "Plane-wave PAW DFT, with waves that fade out about a cutoff of 510 eV and end at 561, a shifted 2×2×1 k-mesh and 0.2 eV of Gaussian smearing, extrapolated to none. The meta-GGA r²SCAN and the screened hybrid HSE06 each relaxed all the atoms, and the meta-GGA LAK is a single point on r²SCAN's structures. Each functional's last run had a search for lower electronic states, and a free spin unless a note says otherwise. A hybrid gives the oxide the widest gap of these, and is the least suited to the metal. The learned potential PET-MAD relaxed 8 starts at this site. r²SCAN relaxed 2 of the resulting forms and the unrelaxed site, and then the lowest with its ions moved as for a higher and a lower charge. HSE06 began from r²SCAN's lowest, from any near rival of another charge, from the unrelaxed site, and with those moves if a level lay near the Fermi level. Before r²SCAN's lowest form was chosen, another learned potential relaxed 64 distortions of the best so far, which gave no new form to try. The lattice is the clean stack's. Every formation energy includes r²SCAN's step to a 4×4×1 mesh, which is −0.01 eV. The oxide's band edges are its bulk's in the same functional, lined up by the potential at its inner atoms. The cell is neutral, so any charge on the defect comes from the electrodes, whose Fermi level sets it. Every value is for this cell's 9.4 × 10¹³ defects per cm², with no correction to a lone defect. Inside the oxide that density favours smaller charges, lowers a positive defect's levels and raises a negative one's. No value has vibrations or temperature.", "known_errors": "Against 10 measured barriers for electrons, in stacks with stoichiometric interfaces, HSE06 was 1.34 eV off on average (42% of their size), mostly too low. That failed our check, as it did no better between like cases than predicting no change. Against 8 measured barriers for electrons, in stacks with oxidised interfaces, HSE06 was 0.80 eV off on average (25% of their size), mostly too low. That failed our check, as it did no better between like cases than predicting no change. A defect's shift of the barrier had the measured sign in 9 of 9 cases in HSE06, as a median over sites, though 7 of those medians were under 0.1 eV. No formation energy or size of a shift was checked. Where this model's barriers differ from a real gate's, a defect inside the oxide can take another charge there, and its energy differs by about its charge times that. In r²SCAN, doubling the cell's area (at one k-point) lowered the formation energies of charged defects inside the oxide by 0.07 to 0.21 eV in HfO₂ (four cases, averaging 3.5% of their mean size) and by 0.4 to 0.5 eV in SiO₂ (three, 23%). It moved two in amorphous Al₂O₃ by −0.1 and +0.7 eV, the second of which had rebuilt the small cell's glass, and two at an interface by up to 0.06 eV. A harder search, from other random starts, agreed within 0.02 eV in 22 of 23 sampled cases, and lowered one O vacancy in a glass by 1.4 eV (23%). Both used only PET-MAD. Further starts from another learned potential lowered 5 of 50 cases by over 0.1 eV, by a median of 0.4 eV (19%) and up to 4.8, and the method says whether this case had those. No search annealed, so a lower form can still be missed, above all in a glass.", "notes": ["The functionals give it different charges, as the electrode's gain shows, and so different shifts."], "conventions": "A formation energy exchanges atoms with O₂ molecules. Edges and peaks count from the Fermi level, and the near atoms' places from the defect, with z rising through the oxide from interface 1 to 2. The barrier runs from the Fermi level to the oxide's conduction edge, and HSE06's is for its own relaxed stack. The bands' shift fades towards a far electrode because the two are shorted. The barrier's shift follows that of the bands back to the nearer interface, and a positive one raises the electrode's effective work function. A peak is one in the density of Kohn–Sham states on the oxide's atoms near the defect, between −5 and +2.8 eV, and isn't a charge transition level. An orbital of both spins that lay wholly on those atoms would count as two states. The energy of moving this site's O atom elsewhere is the vacancy's formation energy plus that of the O in its new place, in a separate cell with r²SCAN's structure, so the two don't interact. A negative scavenging energy means that the electrode's interior would take it. An O that is added at the interface often takes another's site and pushes that one along it or into the oxide, so its energy depends on this model's structure.", "the_site_in_the_clean_stack_in_r²SCAN": [{"atom": "O103", "bonds_angstrom": ["Hf 2.03", "Hf 2.08", "Hf 2.17"], "bader_charge": -1.32}], "formation_energy_eV": {"HSE06": 6.19, "LAK": 6.44, "r²SCAN": 6.52}, "scavenging_energies_eV": {"between the electrode's inner atoms": {"HSE06": 6.84, "LAK": 7.24, "r²SCAN": 6.81}}, "moving_its_O_to_the_nearer_interface_eV": {"HSE06": 1.4, "LAK": 1.57, "r²SCAN": 1.45}, "electron_barrier_of_the_clean_interface_eV": {"HSE06": 1.44, "LAK": 1.17, "r²SCAN": 1.04}, "shift_of_that_barrier_eV": {"HSE06": -0.35, "LAK": -0.05, "r²SCAN": -0.06}, "agreement_of_the_functionals": {"formation_energy": "the same sign in all, with a spread of 0.33 eV, or 5% of its mean size", "shift_of_the_barrier": "the same sign in all, with a spread of 0.30 eV, or 196% of its mean size"}, "relaxed_structure": {"HSE06": {"bonds_angstrom": {"Hf89": {"O105": 2.06, "O99": 2.19, "O93": 2.27, "W63": 2.89, "W66": 2.97, "W67": 3.54}, "Hf115": {"O107": 1.98, "O118": 2.01, "O131": 2.02, "O121": 2.15, "O125": 2.16, "O99": 2.3}, "Hf109": {"O117": 2.0, "O93": 2.04, "O104": 2.06, "O121": 2.07, "O98": 2.14, "O124": 2.3}}, "distances_across_the_vacancy_angstrom": {"Hf89–Hf109": {"now": 4.01, "clean": 3.36}, "Hf89–Hf115": {"now": 3.99, "clean": 3.44}, "Hf115–Hf109": {"now": 3.81, "clean": 3.49}}, "new_bonds_between_host_atoms_angstrom": {"W67–Hf89": 3.54}, "largest_move_of_a_host_atom_angstrom": {"within 5 Å": 0.68, "beyond": 0.45}, "near_atoms_angstrom": {"O121": [0.2, 0.28, 2.08], "O93": [0.36, 2.07, -0.63], "Hf115": [-1.32, -1.08, 1.43], "Hf109": [1.5, 1.42, 0.93], "O99": [-2.45, -0.03, -0.28], "O98": [2.68, -0.04, -0.09], "Hf89": [-1.63, 1.52, -1.58], "O107": [-1.21, -2.67, 0.26], "O95": [1.35, -2.67, -0.47], "O105": [-2.21, 2.48, 0.16], "O79": [1.09, -1.46, -2.85], "Hf87": [2.75, -1.55, -1.56], "O125": [-2.44, 0.4, 2.53], "O131": [-0.33, -2.02, 2.92], "O119": [2.38, -2.02, 2.13], "O124": [2.84, 0.45, 2.53], "O77": [-1.14, -2.6, -2.58], "O104": [3.09, 2.51, 0.19], "O117": [1.5, 3.06, 2.08], "O118": [-2.96, -2.04, 2.09], "W63": [-0.44, 1.66, -4.21], "W66": [-3.21, 0.94, -4.02], "W67": [-2.9, 3.64, -4.11]}}, "r²SCAN": {"bonds_angstrom": {"Hf89": {"O105": 2.01, "O93": 2.07, "O99": 2.15, "W63": 3.07, "W62": 3.62, "W66": 3.66}, "Hf115": {"O107": 2.03, "O131": 2.05, "O125": 2.14, "O118": 2.14, "O121": 2.2, "O99": 2.38}, "Hf109": {"O117": 2.06, "O93": 2.07, "O121": 2.1, "O98": 2.13, "O104": 2.16, "O124": 2.32}}, "distances_across_the_vacancy_angstrom": {"Hf89–Hf109": {"now": 3.32, "clean": 3.34}, "Hf89–Hf115": {"now": 3.34, "clean": 3.43}, "Hf115–Hf109": {"now": 3.49, "clean": 3.49}}, "largest_move_of_a_host_atom_angstrom": {"within 5 Å": 0.09, "beyond": 0.03}}}, "other_minima_without_the_electronic_search": {"HSE06": [{"eV_higher": 0.04, "spin_in_the_oxide_muB": 0.9}, {"eV_higher": 0.09, "spin_in_the_oxide_muB": 0.1}], "r²SCAN": [{"eV_higher": 0.08, "spin_in_the_oxide_muB": 0.9}]}, "electrons": {"HSE06": {"oxide_edges_nearest_the_defect_in_the_clean_stack_eV": {"valence": -4.19, "conduction": 1.49}, "those_edges_as_the_layer_of_defects_shifts_them_eV": {"valence": -4.32, "conduction": 1.36}, "peaks_that_it_adds_in_that_gap": "none found", "bader_electrons_gained_by_the_electrode": 0.4, "bader_charges": {"Hf89": 1.95, "Hf115": 2.72, "Hf109": 2.75}, "their_changes_from_the_clean_stack": {"Hf89": -0.39, "Hf115": -0.03, "Hf109": -0.04}, "spin_on_the_near_atoms_muB": 0.0, "shift_of_the_oxide's_bands_eV_by_distance_from_that_interface": {"5 Å": -0.14, "8 Å": -0.2, "11 Å": -0.18, "14 Å": -0.11, "17 Å": -0.06}}, "LAK": {"oxide_edges_nearest_the_defect_in_the_clean_stack_eV": {"valence": -3.58, "conduction": 1.23}, "those_edges_as_the_layer_of_defects_shifts_them_eV": {"valence": -3.61, "conduction": 1.2}, "peaks_that_it_adds_in_that_gap": [{"eV": -0.72, "state": "filled", "states_on_the_near_atoms": 1.4, "mostly_on": ["Hf89", "Hf115", "Hf109"]}], "bader_electrons_gained_by_the_electrode": 0.0, "bader_charges": {"Hf89": 1.62, "Hf115": 2.48, "Hf109": 2.59}, "their_changes_from_the_clean_stack": {"Hf89": -0.72, "Hf115": -0.28, "Hf109": -0.2}, "spin_on_the_near_atoms_muB": 0.14, "shift_of_the_oxide's_bands_eV_by_distance_from_that_interface": {"5 Å": -0.03, "8 Å": -0.03, "11 Å": -0.02, "14 Å": -0.01, "17 Å": -0.01}}, "r²SCAN": {"oxide_edges_nearest_the_defect_in_the_clean_stack_eV": {"valence": -3.49, "conduction": 1.09}, "those_edges_as_the_layer_of_defects_shifts_them_eV": {"valence": -3.52, "conduction": 1.06}, "peaks_that_it_adds_in_that_gap": [{"eV": -0.67, "state": "filled", "states_on_the_near_atoms": 1.3, "mostly_on": ["Hf89", "Hf115", "Hf109"]}], "bader_electrons_gained_by_the_electrode": 0.0, "bader_charges": {"Hf89": 1.61, "Hf115": 2.42, "Hf109": 2.52}, "their_changes_from_the_clean_stack": {"Hf89": -0.67, "Hf115": -0.29, "Hf109": -0.22}, "spin_on_the_near_atoms_muB": 0.0, "shift_of_the_oxide's_bands_eV_by_distance_from_that_interface": {"5 Å": -0.03, "8 Å": -0.04, "11 Å": -0.03, "14 Å": -0.02, "17 Å": -0.01}}}, "run_times": ["search of the defect's forms with the learned potential PET-MAD, 3 runs (242 to 244 atoms): 137 to 1,014 s each on 16 vCPUs (AMD EPYC, Intel Xeon).", "relaxation with r²SCAN, 14 runs (243 to 244 atoms): 144 to 548 s each on 16 vCPUs (AMD EPYC, Intel Xeon).", "single point with r²SCAN, 10 runs (242 to 244 atoms): 346 to 1,726 s each on 32 vCPUs (AMD EPYC, Intel Xeon).", "relaxation with r²SCAN, 5 runs (242 atoms): 833 to 2,230 s each on 32 vCPUs (AMD EPYC, Intel Xeon).", "relaxations with a learned potential, and not DFT, 3 runs (242 to 244 atoms): 8 to 13 s each on one shared H100.", "single point with HSE06, 4 runs (243 to 244 atoms): 283 to 531 s each on one H200.", "relaxation with HSE06 (243 atoms): 44 s on one H200.", "relaxation with HSE06, 6 runs (242 to 243 atoms): 37 to 305 s each on one H100.", "single point with HSE06, 3 runs (242 atoms): 330 to 703 s each on one H100.", "single point with LAK, 6 runs (242 to 244 atoms): 2,389 to 9,408 s each on 32 vCPUs (AMD EPYC, Intel Xeon).", "survey of an interstitial's places with the learned potential PET-MAD, 2 runs (244 atoms): 114 to 199 s each on 16 vCPUs (AMD EPYC, Intel Xeon).", "single point with PBEsol, 3 runs (243 to 244 atoms): 478 to 894 s each on 32 vCPUs (AMD EPYC, Intel Xeon)."]}